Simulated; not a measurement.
{"step": "Mo(cyclo[CCHCHCHCHCH])* → Mo* + cyclo[CCHCHCHCHCH]*", "face": "Mo(321)", "about": "Part of a network of reactions for the thermal atomic layer deposition of Mo on itself. The slab was cut from the crystal at rev-vdW-DF2's lattice (a = 3.149 Å), and is 8.2 Å thick, with its lowest 45% of atoms held. It has narrow (110) terraces, between close-packed steps. In rev-vdW-DF2's tests of this slab with Cl, CO and an adatom, a finer k-mesh than the energies' moved an energy of adsorption by up to 0.02 eV (0.9%), a wider cell (where the site was the same) by 0.010 eV (0.5%), and more held layers by 0.007 eV (0.4%), where the percentages are of those energies' mean size.", "method": "Plane-wave PAW DFT in our DFT code. rev-vdW-DF2 made the structures and vibrations, from starts that learned potentials proposed, and r²SCAN+rVV10, optB88-vdW and RPBE are single points on those structures. optB88-vdW is close kin to rev-vdW-DF2, so their agreement shows little, and RPBE has no dispersion, so it binds large fragments too weakly. A star marks what is adsorbed. Each fragment is alone in its cell on a clean face, where a film that grows is crowded and rough. Energies are electronic, with no zero-point energy unless they say so. The slab is Mo66, with its lowest 30 atoms held, in a cell of 1.11 nm² by 25 Å, with a dipole correction. Its k-mesh is 2×2 shifted for structures and 3×3 for energies, which are extrapolated from a Gaussian smearing of 0.2 eV. Each energy had a search for lower electronic states. rev-vdW-DF2's also tested for a magnet, and the other methods have spin only where it found one. Wavenumbers are with the slab held still, so by the reduced mass the stretch of a bond to one of its atoms is too low, by up to about half where that atom is much the lighter. Reactants and products are each at their lowest found, and apart, from runs that aren't among those timed here. Atoms count as bonded within 1.22 times the sum of their covalent radii plus 0.1 Å, and hollows of different stacking aren't told apart.", "search": "The learned potential PET-MAD began 32 scans, and refined the lowest, which it also tried at 24 other places. Another learned potential climbed from 32 copies of the lowest tops. A second search began from a low pose of Mo(cyclo[CCHCHCHCHCH])* that DFT had relaxed. DFT tried 4 of the lowest paths, and a lower one may exist. Moves between sites and conformers are taken to be faster than the step. One calculator jumped between all these structures, which is the likely cause of any warning on its trajectory's energy.", "known_errors": ["Against 15 barriers of small molecules on Ru, Rh, Ir and NiAl, derived from measurements (three are those of functionals that match molecular beams, one of them RPBE), the mean absolute error was 0.41 eV (46% of the mean size) in rev-vdW-DF2, 0.50 (55%) in r²SCAN+rVV10, 0.35 (39%) in optB88-vdW and 0.16 (18%) in RPBE. On average rev-vdW-DF2 put the 7 from the gas 0.56 eV (77%) too low, the 5 splittings on the surface 0.29 eV (31%) too low and the 3 recombinations 0.28 eV (22%) too high. In rev-vdW-DF2, 29 differences between them of over 0.2 eV (0.87 on average) were 58% off, and 86% had the right sign. So rev-vdW-DF2 missed our pass mark (0.2 eV and 25%, with differences under 50% off and 85% right in sign). RPBE met it. Trends between faces are barely tested. No measured case had a halogen, a precursor or a large ligand, or was on Mo or a silicide.", "In all 26 whole reactions that were checked against tabulated enthalpies (of metal halides, carbonyls and RuO₄), all four methods put the way from the gaseous precursor to the film too far uphill, by a mean 1.6 to 1.9 eV a molecule (47% to 57% of the mean size). Their spread doesn't show this error, and how it's shared among the steps is unknown.", "A random 162 steps were searched again on PET-MAD alone, about three times as hard and from another seed. In rev-vdW-DF2 its top was over 0.1 eV lower (about 14% of a typical barrier) in 24, and that much higher in 11. Only 10 of the lower ones were converged saddles that lead to the products, and those were at most 0.5 eV lower.", "As a test of the program alone, VASP made r²SCAN+rVV10 single points on the same structures for 1099 steps of smaller fragments without spin. Its barriers differed from our DFT code's by a mean 0.004 eV (0.6% of their mean size), and by at most 0.03."], "outcome": "The top is a saddle that was converged on DFT's forces, with a negative curvature along its mode. DFT relaxations from its two sides gave the structures before and after it. Those could stop at 0.05 eV/Å, so either may be a shelf and no true minimum.", "top_above_the_reactants_eV": {"rev-vdW-DF2": 1.35, "r²SCAN+rVV10": 1.46, "optB88-vdW": 1.43, "RPBE": 1.55, "range": "0.20 eV, 14% of their mean size (0.11 eV without RPBE)"}, "reaction_energy_eV": {"rev-vdW-DF2": 0.31, "r²SCAN+rVV10": 0.39, "optB88-vdW": 0.35, "RPBE": 0.39, "range": "0.08 eV, 22% of their mean size (0.08 eV without RPBE)", "signs": "agree"}, "rates": {"about": "By transition-state theory, at kT/h over the highest in free energy of the top and the two sides, with no tunnelling, diffusion or count of equivalent paths. Where two fragments meet, a constant is per site, and is to be multiplied by both coverages. The adsorbate's atoms vibrate harmonically on a rigid slab, with imaginary modes and those under 50 cm⁻¹ raised to that, which understates the entropy of what is loosely bound.", "°C": [200, 300, 400], "forward": {"rev-vdW-DF2_zero_point_change_to_the_top_eV": -0.09, "rev-vdW-DF2_prefactor_over_the_top_at_300_°C_per_s": "2.4e+12", "log10_rate_constant_per_s": {"rev-vdW-DF2": [-1.1, 1.3, 3.0], "r²SCAN+rVV10": [-2.2, 0.3, 2.2], "optB88-vdW": [-1.9, 0.6, 2.4], "RPBE": [-3.2, -0.5, 1.5], "range": [2.1, 1.8, 1.5], "range_without_RPBE": [1.1, 1.0, 0.8]}}, "backward": {"rev-vdW-DF2_zero_point_change_to_the_top_eV": -0.06, "rev-vdW-DF2_prefactor_over_the_top_at_300_°C_per_s": "1.6e+12", "log10_rate_constant_per_s": {"rev-vdW-DF2": [1.7, 3.5, 4.8], "r²SCAN+rVV10": [1.4, 3.3, 4.6], "optB88-vdW": [1.3, 3.2, 4.6], "RPBE": [0.4, 2.5, 4.0], "range": [1.3, 1.0, 0.8], "range_without_RPBE": [0.4, 0.3, 0.2]}}}, "in_rev-vdW-DF2": {"apart": {"Mo(cyclo[CCHCHCHCHCH])*": "Mo to 6 Mo; C to 1 Mo (×3); C to 2 Mo (×3)", "Mo*": "Mo to 6 Mo", "cyclo[CCHCHCHCHCH]*": "C to 3 Mo; C to 1 Mo (×3); C to 2 Mo (×2); H to 1 Mo"}, "along_the_path": {"before": {"eV_against_the_top_on_the_structures_mesh": -0.02, "parting_Mo1–C11_Å": 2.29, "bonded": "Mo to 6 Mo; C to 3 Mo; C to 2 Mo (×3); C to 1 Mo (×2)"}, "top": {"eV_against_the_top_on_the_structures_mesh": 0.0, "parting_Mo1–C11_Å": 2.45, "bonded": "Mo to 6 Mo; C to 3 Mo; C to 2 Mo (×3); C to 1 Mo (×2)"}, "after": {"eV_against_the_top_on_the_structures_mesh": -0.71, "parting_Mo1–C11_Å": 3.75, "bonded": "Mo to 6 Mo; C to 4 Mo; C to 2 Mo (×2); C to 1 Mo (×3)"}}, "at_the_top": {"bonds_to_the_slab_Å": {"Mo1–Mo(s)": [2.36, 2.54, 2.8, 2.94, 3.15, 3.21], "C2–Mo(s)": [2.15, 2.33, 2.64], "C3–Mo(s)": [2.44, 2.56], "C5–Mo(s)": [2.41, 2.44], "C7–Mo(s)": [2.25], "C9–Mo(s)": [2.29, 2.48], "C11–Mo(s)": [2.39]}, "own_bonds_Å": {"C2–C3": 1.51, "C3–C5": 1.48, "C5–C7": 1.43, "C7–C9": 1.45, "Mo1–C11": 2.45, "C2–C11": 1.49, "C9–C11": 1.5, "Mo1–H12": 2.08, "C11–H12": 1.15}, "bader_charge_e": -1.57, "bader_charges_e": {"Mo1": 0.08, "C2": -0.49, "C3": -0.25, "C5": -0.25, "C7": -0.15, "C9": -0.29, "C11": -0.3}, "work_function_eV": {"clean": 4.45, "with_it": 3.98}, "d_band_centre_of_the_bonded_atoms_when_clean_eV": -0.19, "largest_move_of_a_slab_atom_Å": 0.31, "wavenumbers_cm-1": "58i 119 147 186 199 215 263 287 323 418 432 526 530 571 676 723 757 760 811 861 887 918 973 1028 1078 1124 1159 1223 1264 1327 1380 2344 2869 2900 2916 3083", "structure_Å": "Mo1 0.00 0.00 0.63; C2 -2.57 2.61 0.61; C3 -3.96 3.00 1.06; H4 -4.04 4.04 1.42; C5 -4.73 2.03 1.86; H6 -5.59 2.40 2.44; C7 -4.17 0.79 2.30; H8 -4.72 0.18 3.03; C9 -2.90 0.34 1.78; H10 -2.43 -0.49 2.35; C11 -2.01 1.32 1.09; H12 -1.00 1.54 1.61; Mo(s) -0.31 -0.54 -1.65; Mo(s) -2.21 1.32 -1.29; Mo(s) 0.76 2.01 -0.73; Mo(s) 2.62 0.06 -0.69; Mo(s) -0.34 -3.08 0.05; Mo(s) -2.37 -1.37 0.07; Mo(s) -4.24 3.17 -1.36; Mo(s) -1.31 3.84 -0.63; Mo(s) -6.26 2.49 0.06; Mo(s) -4.50 0.33 0.13"}}, "doubts": ["Some of these results are doubtful; see the notes after them."], "notes_on_the_results": {"doubts": ["Mo(cyclo[CCHCHCHCHCH])* has a ring that lies on the slab, and holds its Mo by only one carbon, so it's well on the way to splitting."]}, "run_times": ["a search for a fragment's poses with the learned potential PET-MAD (78 atoms): 725 s on 16 vCPUs (Intel Xeon).", "a search for a step's saddles with the learned potential PET-MAD, 2 runs (78 atoms): 323 to 479 s each on 16 vCPUs (AMD EPYC, Intel Xeon).", "rev-vdW-DF2 search for a saddle and its ends in our DFT code, with the learned potential PET-MAD choosing the steps, 3 runs (78 atoms): 678 to 2,098 s each on 16 vCPUs (AMD EPYC, Intel Xeon).", "rev-vdW-DF2 relaxation of a slab in our DFT code (66 atoms): 29 s on 16 vCPUs (AMD EPYC).", "rev-vdW-DF2 single point on a slab in our DFT code, with a search for lower electronic states, 3 runs (66 to 78 atoms): 16 to 479 s each on 16 vCPUs (AMD EPYC).", "r²SCAN+rVV10 single point on a slab in our DFT code, with a search for lower electronic states, 2 runs (66 to 78 atoms): 117 to 528 s each on 16 vCPUs (AMD EPYC, Intel Xeon).", "optB88-vdW single point on a slab in our DFT code, with a search for lower electronic states, 2 runs (66 to 78 atoms): 36 to 56 s each on 16 vCPUs (AMD EPYC).", "RPBE single point on a slab in our DFT code, with a search for lower electronic states, 2 runs (66 to 78 atoms): 34 to 42 s each on 16 vCPUs (AMD EPYC).", "searches for saddles and their ends with a learned potential, and not DFT (78 atoms): 29 s on one shared H100.", "rev-vdW-DF2 force constants of an adsorbate by finite differences in our DFT code, 2 runs (78 atoms): 541 to 1,472 s each on 16 vCPUs (AMD EPYC, Intel Xeon)."]}